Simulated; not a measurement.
{"formula": "SrAcGaS4", "space_group": "P2_1/m", "property": "effective masses", "method": {"name": "r²SCAN+rVV10 without spin–orbit coupling or phonons, as the bare bands' conductivity masses, averaged over each edge's carriers at 300 K", "program": "The DFT code and BoltzTraP2 26.3.1", "known_error": "In our tests against HSE06 with spin–orbit coupling, r²SCAN's mean masses were 8% off for the electrons of 12 semiconductors and 13% off for the holes of nine, which were mostly too light."}, "notes": ["A carrier's mass is the harmonic mean over directions.", "The distance to the next band is the least at one k-point, among the states within 0.1 eV of the edge.", "Coordinates of k are in the reciprocal axes of the conventional cell.", "The remaining notes are on the crystal's structure and ground state.", "The gap in r²SCAN+rVV10 is typically 20 to 30% too narrow, by our tests."], "values": {"electron_mass_mₑ": 0.61, "electron_masses_by_direction_mₑ": {"at 7° from c": 0.51, "along b": 0.64, "at 7° from the normal to the bc plane": 0.73}, "electron_density_of_states_mass_mₑ": 0.62, "effective_density_of_conduction_states_at_300_K_per_cm3": 1.2e+19, "conduction_bottom_at": "zone-boundary point k = (0.5, 0, 0)", "distance_to_the_next_conduction_band_eV": 1.03, "hole_mass_mₑ": 0.65, "hole_masses_by_direction_mₑ": {"along b": 0.24, "at 5° from a": 2.7, "at 5° from the normal to the ab plane": 8.4}, "hole_density_of_states_mass_mₑ": 1.5, "effective_density_of_valence_states_at_300_K_per_cm3": 4.5e+19, "valence_top_at": "Γ", "distance_to_the_next_valence_band_eV": 0.26}, "structure": {"cell": {"a": 6.719, "b": 6.655, "c": 8.271, "beta": 107.8}, "sites": [["Sr", "2e", 0.2349, 0.25, 0.4333], ["Ga", "2e", 0.7264, 0.25, 0.7973], ["Ac", "2e", 0.2743, 0.25, 0.9446], ["S", "2e", 0.9057, 0.25, 0.0812], ["S", "2e", 0.925, 0.25, 0.623], ["S", "4f", 0.5017, 0.0076, 0.2569]], "relaxed_in": "r²SCAN+rVV10", "starting_structure": "a calculated one from the Alexandria database"}, "ground_state": {"method": "r²SCAN+rVV10", "program": "dft", "energy_above_hull_meV_per_atom": 38, "magnetic_order": "none"}, "run_times": {"this_property": ["r²SCAN+rVV10 single point with band energies, 6 runs (14 atoms, 24 k-points): from 15 s (bands at 53 k-points) to 97 s (bands at 320 k-points) on 16 vCPUs (Intel Xeon), summing to 5.1 min.", "BoltzTraP2, band interpolation and Boltzmann transport (14 atoms, 3 bands, 722 irreducible k-points): 21 s on 4 vCPUs (Intel Xeon).", "Together these used 84 vCPU-minutes."]}}